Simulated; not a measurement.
{"title": "On ZnF₂(110), one Zn atom takes 1 acnac in exchange for the surface's halide", "sort": "ligand exchange", "process": "A model of a step in thermal atomic layer etching. Materials and reagents are varied systematically, so this pair needn't be a known or workable etch.", "surface": "ZnF₂(110). The reacting atom is one of the top Zn atoms, chosen for its low coordination. It starts with 5 F as neighbours, of which no F is terminal.", "notation": "Each energy is that of its equation's right side less the left, so it's negative where energy is released. What isn't in square brackets is a gas. acnac is 4-iminopent-2-en-2-olate.", "series": [{"series": "On fluorides and fluorinated surfaces, a metal atom takes 1 acnac in exchange for the surface's halide", "what_changes": "the surface", "here": "ZnF₂(110)"}, {"series": "On ZnF₂(110), one Zn atom takes 1 of an anionic ligand in exchange for the surface's halide", "what_changes": "the ligand", "here": "acnac"}, {"series": "On ZnF₂(110), one Zn atom takes one acnac after another", "what_changes": "their number", "here": 1}], "method": {"slab": "The slab was cut from the crystal, at r²SCAN+rVV10's lattice, as a stoichiometric and nonpolar one whose ending the learned potential PET-MAD chose. Both its sides were relaxed in r²SCAN+rVV10 before its lowest atoms were held. For this record DFT relaxed all but the 40 held atoms of the slab's 144 (Zn₄₈F₉₆), in a periodic cell of 13.24 by 14.13 Å at 62° (1.65 nm²) that is 30 Å high.", "dft": "Plane-wave PAW DFT in our DFT code, with a cutoff of 570 eV (around which the plane waves fade out), the Γ point alone, Gaussian smearing of 0.02 eV and a dipole correction. Each gas is one molecule in a box, at the same cutoff. Structures were converged on r²SCAN+rVV10's own forces, to 0.03 eV/Å unless a doubt says otherwise, by our optimiser, in which a learned potential only chooses the next point. Each energy is then a single point with a search for lower electronic states, magnetic ones included. The values in HSE06-D3(BJ), rev-vdW-DF2, RPBE and ωB97M-V are such single points on r²SCAN+rVV10's structures, and not those methods' own minima or saddles. RPBE has no dispersion term, so can put a state that dispersion binds, as it does a large adsorbed molecule, far too high.", "search": "Each changed surface was searched with the potential PET-MAD-S 1.6, learned from r²SCAN without spin, with D3(BJ) added, in 144 to 624 relaxations from random starts, short hot dynamics, ligands placed anew and hops of anions. Only forms in which every ligand is whole and bonded to the reacting atom, and no other metal atom has moved by over 1.6 Å, were counted. Those counts include a deeper search, from new starts and with more moves of anions, for the surface without its Zn atom and 2 F. The vacancy was also searched without the limit on moves. Molecules' shapes and spins were searched with the learned potential OrbMol-v2. DFT relaxed the lowest one or few of each, and its own lowest is given. A lower form may exist.", "crystal": "The bulk crystal is ZnF₂ in the space group P4_2/mnm, relaxed in r²SCAN+rVV10, with a 5×5×7 mesh of k-points."}, "known_errors": ["This sort missed our check against the temperatures at which chlorosilanes and TiCl₄ begin to etch fluoride powders, which tests only an order. Over 17 cases, the energy of an atom's whole removal from one flat face in r²SCAN+rVV10 put 28 of 38 like pairs (74%) in the measured order, where the mark was 75% and chance gives 50%. Those cases rest on seven slabs, and no other ligand or sort of surface was tested.", "A search with twice the effort and another seed led DFT to a form of one of the changed surfaces over 0.1 eV lower in 11 of 46 repeated cases (by up to 1.33 eV). Those repeats were made without any deeper search. On halides, slabs with 1.5 to 2.1 times the atoms changed 12 cases' energies by 0.076 eV on average (2.1% of their mean size), and by at most 0.22. VASP, on the same structures and where it found the same total moments, changed 26 cases' energies by 0.035 eV on average (1.3% of their mean size), and by at most 0.18. A finer k-mesh changed 24 cases' energies by 0.007 eV on average (0.2% of their mean size), and by at most 0.08.", "With two or more ligands on the atom, one search alone can miss a far lower form. ", "Molecules and crystals passed our check of the changes between like cases, against measured or tabulated enthalpies, which include the vibrations that these energies lack. r²SCAN+rVV10's mean errors, with their shares of the enthalpies' mean size, were 0.17 eV (5%) for 19 sublimations of halides, 0.10 eV (9%) for 13 gaseous dimers and adducts, 0.31 eV (33%) for 9 gas reactions that each exchange two to four F for Cl (half of it from InF₃ alone) and 0.33 eV (35%) for 4 reactions that form gaseous acetylacetonates. In the first two groups its values mostly lie above the enthalpies. On r²SCAN+rVV10's structures the four shares were 4, 8, 50 and 52% in HSE06-D3(BJ); 11, 10, 39 and 46% in rev-vdW-DF2; 43, 42, 41 and 53% in RPBE; 4, 5, 35 and 24% in ωB97M-V.", "Energies are electronic ones, extrapolated to no smearing, with no zero-point, thermal or entropy terms and no spin–orbit coupling. They hold for this slab and coverage, and the slab's size wasn't varied for this case.", "These are differences between minima. No barrier was calculated, nor any decomposition of the ligands, and each gas is the one written molecule, though some would condense or form larger ones."], "values": [{"quantity": "energy to take up the last ligand from its acid", "definition": "[the starting surface] + Hacnac → [the surface with 1 acnac on its Zn atom and 1 F fewer] + HF", "eV": {"r²SCAN+rVV10": -0.63, "HSE06-D3(BJ)": -0.6, "rev-vdW-DF2": -0.47, "RPBE": 0.4, "ωB97M-V": -0.65}, "agreement": "The 4 methods with dispersion agree on the sign, and span 0.18 eV, or 29% of r²SCAN+rVV10's value. RPBE, without dispersion, has the opposite sign to r²SCAN+rVV10."}, {"quantity": "energy for the atom to leave with its ligands", "definition": "[the surface with 1 acnac on its Zn atom and 1 F fewer] → [the surface without its Zn atom and 2 F] + ZnF(acnac)", "eV": {"r²SCAN+rVV10": 4.05, "HSE06-D3(BJ)": 3.58, "rev-vdW-DF2": 3.1, "RPBE": 1.12, "ωB97M-V": 3.89}, "agreement": "The 4 methods with dispersion agree on the sign, and span 0.95 eV, or 23% of r²SCAN+rVV10's value. RPBE, without dispersion, has the same sign as r²SCAN+rVV10."}, {"quantity": "energy for the atom to leave as its plain halide", "definition": "[the starting surface] → [the surface without its Zn atom and 2 F] + ZnF₂", "eV": {"r²SCAN+rVV10": 4.03, "HSE06-D3(BJ)": 3.59, "rev-vdW-DF2": 3.09, "RPBE": 1.83, "ωB97M-V": 3.85}, "agreement": "The 4 methods with dispersion agree on the sign, and span 0.94 eV, or 23% of r²SCAN+rVV10's value. RPBE, without dispersion, has the same sign as r²SCAN+rVV10."}, {"quantity": "energy of the whole removal from this site", "definition": "[the starting surface] + Hacnac → [the surface without its Zn atom and 2 F] + ZnF(acnac) + HF", "eV": {"r²SCAN+rVV10": 3.42, "HSE06-D3(BJ)": 2.98, "rev-vdW-DF2": 2.63, "RPBE": 1.51, "ωB97M-V": 3.25}, "agreement": "The 4 methods with dispersion agree on the sign, and span 0.79 eV, or 23% of r²SCAN+rVV10's value. RPBE, without dispersion, has the same sign as r²SCAN+rVV10."}, {"quantity": "energy of the vacancy's healing", "definition": "[the surface without its Zn atom and 2 F] → [the surface without its Zn atom and 2 F, with its other metal atoms free to change sites]", "eV": {"HSE06-D3(BJ)": -0.65, "rev-vdW-DF2": -0.64, "RPBE": -0.57, "ωB97M-V": -0.68}}, {"quantity": "energy of the whole removal from the bulk crystal", "definition": "[one Zn atom's share of the bulk crystal] + Hacnac → ZnF(acnac) + HF", "eV": {"r²SCAN+rVV10": 2.24, "HSE06-D3(BJ)": 1.97, "rev-vdW-DF2": 1.71, "RPBE": 0.96, "ωB97M-V": 2.12}, "agreement": "The 4 methods with dispersion agree on the sign, and span 0.53 eV, or 24% of r²SCAN+rVV10's value. RPBE, without dispersion, has the same sign as r²SCAN+rVV10."}], "notes": ["The energies of leaving and removal are to the vacancy at the atom's own site. Adding the energy of healing gives them once its neighbours have moved."], "states": {"about": "All of these are r²SCAN+rVV10's, unless a key names another method. An atom's number is its place in the cell, and a bonded neighbour is any atom within about 1.3 times the sum of the covalent radii. A slab's gap and edges are those of the whole thin slab at its k-points, surface states and underside included, so they aren't the material's own. Where a molecule has no bound empty level, its LUMO is a state of its box. The dipole is the whole cell's, and is positive where its positive end is on top. Numbers differ from state to state. Positions are those of the reacting atom, its ligands and their bonded neighbours, or of the atoms around a vacancy, with the vacuum along +z.", "each": [{"state": "the starting surface", "formula": "Zn₄₈F₉₆", "bonded_neighbours_Å": {"Zn43": "F87 1.96, F100 2.00, F120 2.00, F97 2.00, F123 2.00"}, "bonds_that_tie_it_to_the_surface_Å": {"Zn43": [1.96, 2.0, 2.0, 2.0, 2.0]}, "bader_charges_e": {"Zn43": 1.52}, "gap_eV": {"r²SCAN+rVV10": 3.79, "HSE06-D3(BJ)": 5.55}, "band_edges_from_the_vacuum_eV": {"r²SCAN+rVV10": {"highest_filled": -8.34, "lowest_empty": -4.55}, "HSE06-D3(BJ)": {"highest_filled": -9.63, "lowest_empty": -4.08}}, "dipole_e_Å": -0.05, "positions_Å": "Zn43 9.98 6.24 13.81; F87 9.83 6.24 11.85; F97 11.22 4.68 13.87; F100 11.22 7.80 13.88; F120 8.77 4.68 14.12; F123 8.77 7.80 14.12"}, {"state": "the surface with 1 acnac on its Zn atom and 1 F fewer", "formula": "Zn₄₈C₅H₈NOF₉₅", "other_starts_relaxed_by_dft_lie_higher_by_eV": [0.0, 0.84, 0.85], "bonded_neighbours_Å": {"Zn43": "N150 1.95, F87 2.05, F120 2.05, F123 2.06, F97 2.20, F100 2.20"}, "bonds_that_tie_it_to_the_surface_Å": {"Zn43": [2.05, 2.05, 2.06, 2.2, 2.2]}, "ligands'_bonds_to_metal_atoms_Å": ["acnac: O144–Zn36 2.04, O144–Zn38 2.04, N150–Zn43 1.95"], "rise_from_its_starting_place_Å": 0.2, "bader_charges_e": {"Zn43": 1.47, "O144": -1.27, "N150": -1.29, "sum over the ligands": -0.56}, "gap_eV": {"r²SCAN+rVV10": 2.55, "HSE06-D3(BJ)": 3.5}, "band_edges_from_the_vacuum_eV": {"r²SCAN+rVV10": {"highest_filled": -6.12, "lowest_empty": -3.58}, "HSE06-D3(BJ)": {"highest_filled": -6.6, "lowest_empty": -3.09}}, "dipole_e_Å": 0.85, "positions_Å": "Zn36 6.68 4.65 13.92; Zn38 6.68 7.83 13.92; Zn43 9.75 6.24 14.01; F87 9.82 6.24 11.96; F97 11.22 4.62 13.78; F100 11.22 7.87 13.78; F120 8.69 4.50 13.79; F123 8.69 7.99 13.79; O144 7.14 6.24 15.11; C145 7.04 6.25 16.42; C146 5.64 6.25 16.95; C147 8.10 6.27 17.28; C148 9.52 6.27 17.06; C149 10.35 6.29 18.31; N150 10.14 6.25 15.91; H151 5.59 6.26 18.03; H152 5.12 5.36 16.57; H153 5.11 7.13 16.56; H154 7.83 6.28 18.33; H155 10.06 5.47 18.97; H156 11.41 6.23 18.09; H157 10.15 7.22 18.86; H158 11.15 6.25 16.03"}, {"state": "Hacnac", "formula": "C₅H₉NO", "bonded_neighbours_Å": {"H1": "N8 1.02"}, "bader_charges_e": {"H1": 0.51, "O2": -1.21, "N8": -1.28}}, {"state": "HF", "formula": "HF", "bonded_neighbours_Å": {"H1": "F2 0.92"}, "bader_charges_e": {"H1": 0.72, "F2": -0.72}}, {"state": "the surface without its Zn atom and 2 F", "formula": "Zn₄₇F₉₄", "other_starts_relaxed_by_dft_lie_higher_by_eV": [0.1, 0.11], "bonded_neighbours_Å": {"F86": "Zn15 1.92, Zn17 1.93", "F96": "Zn42 1.90, Zn22 1.92", "F99": "Zn24 1.90, Zn43 1.91", "F119": "Zn42 1.91, Zn36 1.92", "Zn43": "F128 1.88, F99 1.91, F90 1.99, F124 2.08, F102 2.10", "Zn36": "F131 1.91, F119 1.92, F121 1.96, F118 2.06, F120 2.14", "Zn38": "F128 1.93, F132 1.93, F131 1.95, F123 2.15, F122 2.17, F121 2.22", "Zn22": "F127 1.92, F96 1.92, F97 1.97, F94 2.00, F95 2.18"}, "gap_eV": {"r²SCAN+rVV10": 3.79, "HSE06-D3(BJ)": 5.56}, "dipole_e_Å": 0.13, "positions_Å": "Zn22 13.20 4.50 13.74; Zn36 6.74 4.86 13.82; Zn38 6.72 7.88 14.09; Zn43 10.00 9.27 13.84; F86 9.79 6.23 11.87; F96 11.29 4.52 13.95; F99 11.41 7.98 13.91; F119 8.34 4.06 14.52"}, {"state": "ZnF(acnac)", "formula": "ZnC₅H₈NOF", "bonded_neighbours_Å": {"Zn1": "F2 1.76, N9 1.89, O3 1.92"}, "bader_charges_e": {"Zn1": 1.31, "F2": -0.74, "O3": -1.22, "N9": -1.29}, "homo_lumo_gap_eV": {"r²SCAN+rVV10": 3.74, "HSE06-D3(BJ)": 4.52}, "positions_Å": "Zn1 7.67 9.70 7.73; F2 6.29 10.65 7.19; O3 8.17 9.57 9.58; C4 9.18 8.88 9.98; C5 9.41 8.89 11.46; C6 10.04 8.14 9.16; C7 9.96 8.02 7.76; C8 10.98 7.16 7.06; N9 9.04 8.60 7.01; H10 9.52 9.92 11.80; H11 8.53 8.49 11.96; H12 10.29 8.32 11.75; H13 10.84 7.61 9.65; H14 10.48 6.29 6.61; H15 11.46 7.72 6.26; H16 11.74 6.80 7.75; H17 9.14 8.40 6.03"}, {"state": "ZnF₂", "formula": "ZnF₂", "bonded_neighbours_Å": {"Zn1": "F3 1.71, F2 1.71"}, "bader_charges_e": {"Zn1": 1.36, "F3": -0.68}}, {"state": "the surface without its Zn atom and 2 F, with its other metal atoms free to change sites", "formula": "Zn₄₇F₉₄", "other_starts_relaxed_by_dft_lie_higher_by_eV": [0.11], "bonded_neighbours_Å": {"Zn38": "F122 1.93, F86 1.97, F96 2.01, F120 2.03, F131 2.03", "F86": "Zn38 1.97, Zn15 2.03, Zn17 2.03", "F96": "Zn42 1.98, Zn38 2.01, Zn22 2.12", "F120": "Zn24 2.03, Zn43 2.03, Zn38 2.03", "Zn43": "F122 1.93, F90 1.97, F101 2.01, F120 2.03, F123 2.03", "Zn42": "F82 1.96, F96 1.98, F115 2.00, F93 2.01, F131 2.02", "Zn24": "F128 1.94, F127 1.94, F120 2.03, F98 2.03, F99 2.14, F97 2.14", "Zn36": "F119 1.88, F130 1.91, F117 2.01, F118 2.07, F131 2.07"}, "gap_eV": {"r²SCAN+rVV10": 3.79, "HSE06-D3(BJ)": 5.55}, "dipole_e_Å": 0.3}]}, "run_times": ["r²SCAN+rVV10 relaxation in our DFT code, with the learned potential PET-MAD choosing the steps, 10 runs (141 to 158 atoms): 34 to 351 s each on 16 vCPUs (AMD EPYC, Intel Xeon, Intel Xeon 6975P-C).", "r²SCAN+rVV10 single point in our DFT code, with a search for lower electronic states, 10 runs (141 to 158 atoms): 64 to 178 s each on 16 vCPUs (AMD EPYC, Intel Xeon, Intel Xeon 6975P-C).", "search for low forms with the learned potential PET-MAD and D3(BJ), 4 runs (141 to 158 atoms): 2,200 to 4,785 s each on 16 vCPUs (AMD EPYC, Intel Xeon).", "search for low forms with the learned potential PET-MAD and D3(BJ), 2 runs (141 to 144 atoms): 1,988 to 2,667 s each on 32 vCPUs (AMD EPYC, Intel Xeon).", "rev-vdW-DF2 single point in our DFT code, with a search for lower electronic states, 4 runs (141 to 158 atoms): 45 to 134 s each on 16 vCPUs (AMD EPYC, AMD EPYC 9755).", "RPBE single point in our DFT code, with a search for lower electronic states, 4 runs (141 to 158 atoms): 33 to 66 s each on 16 vCPUs (AMD EPYC).", "HSE06-D3(BJ) single point in our DFT code, with a search for lower electronic states, 2 runs (141 to 144 atoms): 16 to 18 s each on one H200.", "ωB97M-V single point in our DFT code, with a search for lower electronic states, 2 runs (141 to 144 atoms): 42 to 44 s each on one H200.", "HSE06-D3(BJ) single point in our DFT code, with a search for lower electronic states, 2 runs (141 to 158 atoms): 18 to 24 s each on one H100.", "ωB97M-V single point in our DFT code, with a search for lower electronic states, 2 runs (141 to 158 atoms): 42 to 53 s each on one H100.", "search for a molecule's low forms with the learned potential OrbMol-v2, 4 runs (2 to 17 atoms): 10 to 68 s each on 8 vCPUs (AMD EPYC, Intel Xeon).", "r²SCAN+rVV10 relaxation of a molecule in our DFT code, with the learned potential OrbMol-v2 choosing the steps, 4 runs (2 to 17 atoms): 12 to 58 s each on 16 vCPUs (AMD EPYC, Intel Xeon).", "r²SCAN+rVV10 single point of a molecule in our DFT code, with a search for lower electronic states, 3 runs (2 to 16 atoms): 30 to 53 s each on 8 vCPUs (AMD EPYC).", "rev-vdW-DF2 single point of a molecule in our DFT code, with a search for lower electronic states, 3 runs (2 to 16 atoms): 16 to 33 s each on 8 vCPUs (AMD EPYC).", "RPBE single point of a molecule in our DFT code, with a search for lower electronic states, 3 runs (2 to 16 atoms): 9 to 18 s each on 8 vCPUs (AMD EPYC).", "HSE06-D3(BJ) single point of a molecule in our DFT code, with a search for lower electronic states (16 atoms): 19 s on one H200.", "ωB97M-V single point of a molecule in our DFT code, with a search for lower electronic states (16 atoms): 20 s on one H200.", "HSE06-D3(BJ) single point of a molecule in our DFT code, with a search for lower electronic states, 2 runs (2 to 3 atoms): 19 to 22 s each on 8 vCPUs (AMD EPYC).", "ωB97M-V single point of a molecule in our DFT code, with a search for lower electronic states, 2 runs (2 to 3 atoms): 60 to 66 s each on 8 vCPUs (AMD EPYC).", "r²SCAN+rVV10 single point of a molecule in our DFT code, with a search for lower electronic states (17 atoms): 33 s on 16 vCPUs (AMD EPYC).", "rev-vdW-DF2 single point of a molecule in our DFT code, with a search for lower electronic states (17 atoms): 35 s on 16 vCPUs (AMD EPYC).", "RPBE single point of a molecule in our DFT code, with a search for lower electronic states (17 atoms): 28 s on 16 vCPUs (AMD EPYC).", "HSE06-D3(BJ) single point of a molecule in our DFT code, with a search for lower electronic states (17 atoms): 26 s on one H100.", "ωB97M-V single point of a molecule in our DFT code, with a search for lower electronic states (17 atoms): 20 s on one H100.", "r²SCAN+rVV10 single point of the bulk crystal in our DFT code, with a search for lower electronic states (6 atoms): 3 s on 16 vCPUs (AMD EPYC).", "rev-vdW-DF2 single point of the bulk crystal in our DFT code, with a search for lower electronic states (6 atoms): 4 s on 16 vCPUs (AMD EPYC).", "RPBE single point of the bulk crystal in our DFT code, with a search for lower electronic states (6 atoms): 3 s on 16 vCPUs (AMD EPYC).", "HSE06-D3(BJ) single point of the bulk crystal in our DFT code, with a search for lower electronic states (6 atoms): 47 s on 16 vCPUs (AMD EPYC).", "ωB97M-V single point of the bulk crystal in our DFT code, with a search for lower electronic states (6 atoms): 15 s on one H200."]}